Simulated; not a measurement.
{"formula": "LiBiS2", "space_group": "R-3m", "property": "refractive index and optical absorption", "method": {"name": "r²SCAN by independent particles, moved to HSE06's gap, without excitons, local fields, phonons or spin–orbit coupling", "program": "our DFT code", "known_error": "In our tests on 54 crystals with direct gaps over 1.2 eV, it missed the refractive index measured below the gap by 3% on average, while Abbe numbers were about a quarter too high, and absorption near the edge was often only half the measured."}, "notes": ["If p, d or f levels of Bi form a band edge, spin–orbit coupling mixes them, which can brighten a weak or forbidden transition, though not one that parity forbids, and can shrink the spread between polarisations.", "The onsets share the error of HSE06's gap. In our tests on 56 compounds of Tl, Pb or Bi, HSE06 without spin–orbit coupling missed the measured gap by 0.5 eV on average, and was usually too wide.", "Coordinates of k are in the reciprocal axes of the conventional cell.", "The remaining notes are on the crystal's structure and ground state.", "Without spin–orbit coupling, the gap in r²SCAN of a compound of Pb, Bi or Po can be far wider than the real one, as it is in PbTe and Bi₂Te₃.", "With spin–orbit coupling a gap in r²SCAN is usually too narrow, so it needn't be nearer the real one than the gap without."], "caution": "Some of these results are doubtful; see the notes after them.", "values": {"refractive_index_at_long_wavelengths": 3.05, "electronic_permittivity": 9.33, "refractive_index_at_589_nm": 3.46, "refractive_index_at_589_nm_by_polarisation": {"across c": 3.51, "along c": 3.36}, "birefringence_at_long_wavelengths": 0.121, "birefringence_at_589_nm": 0.149, "abbe_number": null, "onset_of_direct_absorption_at_1_per_μm_eV": 2.47, "onset_above_band_gap_eV": 0.45, "onset_of_direct_absorption_at_10_per_μm_eV": 2.99, "direct_absorption_at_589_nm_per_μm": 0.33, "efficiency_of_an_ideal_solar_cell_0.5_μm_thick_by_direct_absorption_percent": 13.8}, "structure": {"cell": {"a": 3.964, "c": 18.991}, "sites": [["Li", "3a", 0, 0, 0], ["Bi", "3b", 0, 0, 0.5], ["S", "6c", 0, 0, 0.2539]], "relaxed_in": "r²SCAN", "starting_structure": "a calculated one from the Materials Project"}, "ground_state": {"method": "r²SCAN", "program": "our DFT code", "energy_above_hull_meV_per_atom": 0, "magnetic_order": "none"}, "notes_on_the_results": {"notes": ["Every transition is moved up by 0.26 eV, which makes the least direct gap 2.02 eV, as in HSE06. That is also its band gap.", "The transition across r²SCAN's least direct gap, at the zone-boundary point k = (0, 0, 1.5), is weak: its Kane energy 2|p|²/m is 0.60 eV, as a mean over polarisations (0.00 across c and 1.8 along c). The first transition at that point whose mean Kane energy is 1 eV or more lies 1.11 eV higher.", "Direct absorption that is under 1 per μm, but can still matter in a thick piece, begins at the least direct gap of 2.02 eV.", "Some polarisation reaches 1 per μm at 2.10 eV, and at 2.65 eV all of them do, a spread of 0.54 eV. By axis, it is first reached at 2.65 eV across c and 2.10 eV along c.", "Up to 9 eV, the mean ε₂, smoothed by 0.1 eV, has peaks of 26 at 4.0 eV and 6.0 at 6.9 eV.", "Light of 589 nm lies above the direct gap, so the index there is the real part of a complex one, which we haven't tested and which can change fast with the wavelength. The mean index rises by 0.3876 from 656 to 486 nm, for an Abbe number of 6.3, which doesn't count, since the crystal absorbs at or near those wavelengths.", "Sunlight (AM1.5G) offers 14.1 mA/cm² above the band gap of 2.02 eV, of which a film 500 nm thick on a mirror, with no reflection at its front, absorbs 8.8. With only the radiative loss of a perfect absorber with that gap, a film's efficiency would be 13.8%.", "Spin–orbit coupling, which is left out, narrows the least direct gap by 0.74 eV, and may move the onsets by as much. The absorption at 589 nm could then be much stronger. A solar cell's efficiency could be far from this one.", "The remaining notes are on the crystal's structure and ground state.", "Only estimates put some other structures of this formula higher, so one may still be lower. They rest on stored DFT results in our DFT code's r²SCAN+rVV10 and VASP's r²SCAN+rVV10, shifted by a fit to the scale of our DFT code's r²SCAN. Only the shift depends on structures that a learned potential relaxed."]}, "run_times": {"this_property": ["Our DFT code, HSE06 single point with band energies (4 atoms, 108 k-points, bands at 3 k-points): 6 s on 16 vCPUs (AMD EPYC).", "Our DFT code, r²SCAN single point with independent-particle optics (4 atoms, 196 k-points, 33 bands, k·p interpolation between the k-points): 15 s on 4 vCPUs (Intel Xeon).", "Our DFT code, r²SCAN single point with independent-particle optics (4 atoms, 196 k-points, 1 k-point for the optics, 8 empty bands): 7 s on 4 vCPUs (Intel Xeon).", "Together these used 3.1 vCPU-minutes."]}}